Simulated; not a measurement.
{"formula": "CrIr3", "space_group": "Pm-3m", "property": "core-level shift in X-ray photoemission", "of": {"line": "Cr 2p", "reference": "chromium, in space group 229"}, "method": {"name": "r²SCAN without spin–orbit coupling, with a core electron lifted to the Fermi level on one atom in a supercell of 32 atoms, and the valence electrons relaxed (ΔSCF). Our own script subtracts the reference crystal's result", "program": "VASP 6.6.1", "known_error": "Our only tests on magnets were ten lines of Fe, Co, Ni, NiO, Co₃Sn₂S₂, CuBi₂O₄ and VN (to which r²SCAN gives moments), of which divalent Cu's lay 1.5 eV below the measured one, and the others from 0.7 below to 0.4 above, while in ionic oxides without moments most lines were about 1 eV too high."}, "notes": ["A positive shift is a higher binding energy than the reference's. The initial-state part is from the level's depth in the ground state, and the screening part is positive where the hole is screened less well than in the reference. Satellites, vibrations and surfaces are left out.", "The level's depth is from the crystal's own cell, and the screening part from two runs of the supercell with the same settings, with the hole and without. There the hole's atom is a species of its own, and the others may have softer PAW files.", "The reference was calculated at its measured structure.", "The remaining notes are on the crystal's structure and ground state.", "r²SCAN can give a metal moments that are too large, or that the real one lacks, and can choose the wrong order."], "structure": {"cell": {"a": 3.806}, "sites": [["Cr", "1a", 0, 0, 0], ["Ir", "3c", 0, 0.5, 0.5]], "relaxed_in": "r²SCAN", "starting_structure": "a calculated one from the Materials Project"}, "values": {"binding_energy_from_the_fermi_level_eV": 573.56, "binding_energy_shift_eV": -0.7, "initial_state_part_eV": -0.38, "screening_part_eV": -0.32, "counted_from": "the Fermi level", "reference_counted_from": "the Fermi level"}, "ground_state": {"method": "r²SCAN", "program": "our DFT code", "energy_above_hull_meV_per_atom": 0, "magnetic_order": "ferromagnetic"}, "notes_on_the_results": {"notes": ["The spins were started in the crystal's ferromagnetic order. The reference, chromium, is calculated with no moments allowed, so any shift includes what the moments themselves do. The calculated moment on Cr, if it is real, would split the line into a multiplet. That is left out, since the level is averaged over both spins, so a spectrum's tallest peak may lie elsewhere. The hole changes its atom's valence moment from 2.3 to 3.5 μB. A real line then has satellites, and this is the energy of its best screened part."]}, "run_times": {"this_property": ["VASP, r²SCAN ground state with its core levels, 2 runs: 15 s (1 atom, 26×26×26 k-mesh) and 62 s (4 atoms, 4,000 k-points, spin-polarised) on 16 vCPUs.", "VASP, r²SCAN ΔSCF core-level binding energy from a ground state and a core-hole run, 2 runs (32 atoms): 8.5 min (4×4×4 k-mesh) and 17 min (54 k-points, spin-polarised) on 16 vCPUs.", "Together these used 7.2 vCPU-hours.", "Its runs, timed or not, include those on its reference."]}}